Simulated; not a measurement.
{"defect": "Sn in place of Zn", "place": "7.0 Å into the amorphous InGaZn₄O₇ from interface 2, amorphous InGaZn₄O₇ over amorphous Al₂O₃", "stack": "amorphous Al₂O₃ on amorphous InGaZn₄O₇", "series": ["Sn on the Zn site of amorphous InGaZn₄O₇ in a stack of amorphous Al₂O₃ on amorphous InGaZn₄O₇, by its depth at interface 2, amorphous InGaZn₄O₇ over amorphous Al₂O₃"], "model": "The clean cell has 273 atoms and is 11.0 × 11.0 Å in the plane. It repeats 14 Å of amorphous InGaZn₄O₇ and 11 Å of amorphous Al₂O₃, with no vacuum. The periodic stack has 14 Å of amorphous InGaZn₄O₇ and 11 Å of amorphous Al₂O₃, with two abrupt interfaces and no hydrogen. Both glasses were melted and quenched together, with walls to keep their cations from mixing, on the learned potential NEP89, and then annealed on the learned potential PET-MAD, while a restraint kept the layers from polarising along the normal. This one was chosen from 10 that r²SCAN relaxed, by their energies, gaps, built-in fields and odd coordinations. r²SCAN aged it by keeping whichever of 490 local disturbances lowered it, and relaxed its atoms and its period at a fixed area. The disorder of so small a cell leaves a built-in field of about 0.6 V/nm in the amorphous Al₂O₃, in r²SCAN. It is one model of many possible local structures.", "method": "Plane-wave PAW DFT in our DFT code, with waves that fade out about a cutoff of 510 eV and end at 561, the one k-point (¼, ¼, ¼) and 0.01 eV of Gaussian smearing. The meta-GGA r²SCAN and the screened hybrid HSE06 each relaxed all the atoms, at a fixed lattice. The learned potential PET-MAD, which knows no charge, relaxed 46 starts near this site and proposed 12 forms. Rough neutral single points, and then the relaxed states' orbitals, suggested which charges could be stable with the Fermi level between about -0.2 and 2.7 eV on HSE06's scale below. No charge past ±4 was tried, nor past ±2 in a cell that differs from the clean one only by an O atom or an added H. r²SCAN relaxed the likeliest forms, and some that were built by rule, with the charge +2, +1 or 0. In each charge that it held, it also relaxed any new form among the lowest two that another learned potential found from those forms and 32 or more distortions. That search had two rounds, whose starts and forms are counted together, repeats included. The second had more and other distortions, and handed up to twice as many forms to r²SCAN. HSE06 relaxed the lowest of them and further starts, with the charge +2 or +1. Each charge's lowest state was then solved again, in every functional, with a free spin and a search for lower electronic states. A charge counts only if it stays at the defect. Its periodic images are removed by this study's own solution of Komsa and Pasquarello's model, with a Gaussian charge and a fitted dipole between layers of calculated permittivity, lined up at the far atoms. As a check, HSE06 relaxed each state again in a cell of twice the area, without that search. A layer's band edges are calculated apart, in the same functional on a k-mesh, and lined up by the potential at its inner atoms. They are the bulk material's, and lack a thin layer's confinement, though a monolayer's are those of the lone sheet. A crystal's have r²SCAN's shift from spin–orbit coupling, which nothing else has, and a glass's lie in the tails of its bands. No energy has vibrations or temperature.", "known_errors": "Against 10 measured levels of dangling bonds at Si and SiC under SiO₂, HSE06 was 0.58 eV off on average (28% of the gap). That failed our check, as it did no better between like cases than predicting no change. On Si its +1/0 levels were on average 0.31 eV too low (28%), and its 0/−1 levels 0.13 eV too high (12%). On SiC those of a C adatom over a second-layer C, which may not be the measured centre, were 2.01 eV too high (62%). Against 46 measured levels of main-group defects in bulk crystals, placed in the middle of such stacks' channels, HSE06 gave a value for 43, and was 0.13 eV off on average (7% of the gap). That missed our marks, but beat predicting no change between like cases. Against 24 measured levels of transition metals placed likewise, HSE06 was 0.18 eV off on average (13% of the gap). That passed our check. Against 9 measured levels in insulators, which are less surely assigned, HSE06 gave a value for 7, and was 0.54 eV off on average (8% of the insulator's calculated gap), mostly too low. That missed our marks, but beat predicting no change between like cases. Against 36 measured valence offsets at insulators, HSE06 was 0.73 eV off on average (36% of their size), mostly too low. That missed our marks, but beat predicting no change between like cases. HSE06's isotropic hyperfine couplings were a median of 22% from 9 measured ones. That missed our marks, but beat predicting no change between like cases. A 4×4 k-mesh moved r²SCAN's formation energies of seven defects by up to 0.03 eV (about 1%) in a stack on Si that is 12 Å wide, and a Si vacancy's by 0.18 eV (about 5%) in one of 11 Å. The search for forms had one round unless the method says two, and it can miss a lower one, above all in a glass. After one round, a harder search put some charge over 0.1 eV lower in r²SCAN in 18 of 70 random defects, by 0.55 eV on average (19% of those formation energies) and up to 1.3. After two, a third round did so in 8 of 50 others, by 0.47 eV on average (23% of those formation energies) and up to 1.0. A state with fewer than two unpaired electrons had our DFT code's light search for lower electronic states, and its standard one lowered none of 180 such states. In 139 defects, VASP's r²SCAN levels on the same structures differed by 0.02 eV on average (0.8% of the first layer's HSE06 gap).", "notes": ["None of the other charges that were tried gave HSE06 a deep level in that range. This cell can't show a shallow level."], "conventions": "Edges, levels and orbitals count from each functional's own valence edge of amorphous InGaZn₄O₇, where that layer comes nearest to the defect. A formation energy has the Fermi level there, and exchanges atoms with grey Sn and hcp Zn. A solid element has its r²SCAN structure, a dense k-mesh, and no spin unless it's Cr, Mn, Fe, Co or Ni. A hybrid's energy for a metal is a doubtful zero, as the program often warned there of an unstable state, and its search lowered Co and Ni by 0.1 to 0.3 eV an atom. Atoms keep their numbers in the clean stack. The near atoms' places count from the defect's centre, with z across the layers. Each is at its periodic image nearest that, so a bond may cross the cell's edge. An IAO charge is an atom's charge in our DFT code's intrinsic atomic orbitals.", "the_site_in_the_clean_stack_in_HSE06": {"atoms": [{"atom": "Zn65", "bonds_angstrom": ["O 1.929", "O 1.971", "O 2.006", "O 2.081"], "bond_angles_degrees": [88.6, 91.3, 96.5, 106.8, 118.3, 141.3], "iao_charge": 1.46}]}, "band_edges_eV": {"HSE06": {"amorphous InGaZn₄O₇": {"valence": 0.0, "conduction": 2.47}, "amorphous Al₂O₃": {"valence": -0.3, "conduction": 5.14}}, "HISS": {"amorphous InGaZn₄O₇": {"valence": 0.0, "conduction": 3.4}, "amorphous Al₂O₃": {"valence": -0.4, "conduction": 6.11}}, "TASK": {"amorphous InGaZn₄O₇": {"valence": 0.0, "conduction": 2.25}, "amorphous Al₂O₃": {"valence": -0.48, "conduction": 5.64}}, "r²SCAN": {"amorphous InGaZn₄O₇": {"valence": 0.0, "conduction": 1.32}, "amorphous Al₂O₃": {"valence": -0.32, "conduction": 4.05}}}, "lowest held charges as the Fermi level rises through the gap of amorphous InGaZn₄O₇": {"HSE06": ["+2"], "HISS": ["+2"], "TASK": ["+2"], "r²SCAN": ["+2"]}, "charge_states": [{"charge": "+2", "formation_energy_eV": {"HSE06": -4.14, "HISS": -5.14, "r²SCAN": -2.48}, "in_HSE06": {"net_spin_moment_mu_B": 0, "atoms": [{"atom": "Sn274", "bonds_angstrom": {"O138": 1.961, "O92": 2.004, "O136": 2.044, "O76": 2.051, "O98": 2.099}, "iao_charge": 1.64}, {"atom": "In20", "bonds_angstrom": {"O109": 2.128, "O135": 2.172, "O226": 2.195, "O240": 2.225, "O120": 2.305}, "iao_charge": 1.26, "iao_charge_in_the_clean_stack": 1.25}, {"atom": "O139", "bonds_angstrom": {"In21": 2.082, "In17": 2.115, "Zn47": 2.119}, "bond_angles_degrees": [95.5, 100.4, 155.3], "iao_charge": -0.97, "iao_charge_in_the_clean_stack": -0.94}, {"atom": "Zn41", "bonds_angstrom": {"O125": 1.923, "O88": 2.01, "O140": 2.02, "O208": 2.033}, "bond_angles_degrees": [77.0, 83.3, 109.8, 113.5, 119.6, 152.6], "iao_charge": 1.48, "iao_charge_in_the_clean_stack": 1.48}, {"atom": "O98", "bonds_angstrom": {"Zn46": 2.026, "Sn274": 2.099, "Zn42": 2.15, "In13": 2.252}, "bond_angles_degrees": [88.2, 96.7, 102.0, 102.2, 107.1, 149.4], "iao_charge": -1.07, "iao_charge_in_the_clean_stack": -1.22}], "new_bonds_angstrom": {"O76–Sn274": 2.05, "O92–Sn274": 2.0, "O98–Sn274": 2.1, "O136–Sn274": 2.04, "O138–Sn274": 1.96}, "broken_bonds_angstrom": {"In20–O139": 2.6, "Zn41–O98": 2.84}, "largest_move_of_a_host_atom_angstrom": {"within 5 Å": 0.67, "beyond": 0.18}, "included_correction_for_periodic_images_eV": 0.27, "near_atoms_angstrom": {"Sn274": [0.0, 0.0, 0.0], "O138": [0.22, -1.15, 1.57], "O92": [0.89, 0.32, -1.77], "O136": [-1.39, -1.3, -0.75], "O76": [-1.58, 1.31, 0.0], "O98": [1.06, 1.79, 0.26], "Zn30": [-2.66, 0.19, -1.23], "Zn46": [0.31, 2.48, 2.01], "In13": [-0.42, 3.12, -0.8], "Zn49": [-2.58, 1.09, 1.69], "Zn42": [2.73, 1.53, -1.06], "Ga6": [1.89, -1.11, -2.47], "Zn32": [-0.55, 0.51, -3.23], "Zn54": [-1.56, -3.02, 0.17], "O200": [2.08, -2.44, -1.21], "O74": [-1.07, 1.39, 2.96], "Zn23": [-1.07, -0.76, 3.25], "O125": [3.88, 1.45, 0.65], "O140": [1.87, 2.0, 3.21], "Zn41": [3.19, 2.76, 1.88], "O88": [2.05, 4.35, 2.34], "In17": [0.98, -2.67, -4.9], "Zn47": [3.67, -3.43, -3.5], "In21": [2.15, 4.73, -3.32], "O120": [0.97, 3.93, -4.9], "O139": [1.98, -4.43, -4.28], "O208": [4.69, 3.95, 2.53], "O226": [-0.77, -3.93, -5.53], "O240": [1.74, -3.39, -6.81], "In20": [0.71, -5.32, -6.37], "O109": [2.28, 4.63, -7.36], "O135": [-0.26, -5.22, -8.31]}}, "change of HSE06's formation energy in a cell of twice the area, eV": 0.01, "higher_forms_without_the_electronic_search": {"HSE06": [{"eV_higher": 0.27, "net_spin_moment_mu_B": 0, "new_bonds_angstrom": {"Zn39–O107": 2.25, "Zn47–O139": 2.04, "O76–Sn274": 2.2, "O92–Sn274": 2.07, "O98–Sn274": 2.13, "O136–Sn274": 2.06, "O138–Sn274": 1.99, "O200–Sn274": 2.22}, "broken_bonds_angstrom": {"Ga11–O200": 3.06, "In20–O139": 2.84, "Zn39–O89": 2.83, "Zn41–O98": 2.86, "Zn42–O92": 2.47, "Zn47–O108": 2.49}}], "r²SCAN": [{"eV_higher": 0.18, "net_spin_moment_mu_B": 0, "new_bonds_angstrom": {"Zn39–O107": 2.3, "O76–Sn274": 2.21, "O92–Sn274": 2.09, "O98–Sn274": 2.14, "O136–Sn274": 2.07, "O138–Sn274": 2.0, "O200–Sn274": 2.21}, "broken_bonds_angstrom": {"Ga11–O200": 3.07, "In20–O139": 2.8, "Zn39–O89": 2.76, "Zn41–O98": 2.8, "Zn47–O108": 2.46}}]}}], "charges_tried_and_not_held": {"HSE06": {"+1": "an electron lay in the stack's own empty states, wholly or in part"}, "r²SCAN": {"+1": "an electron lay in the stack's own empty states, wholly or in part", "0": "an electron lay in the stack's own empty states, wholly or in part"}}, "agreement_of_the_functionals": {"formation_energies_of_one_sign": "1 of 1"}, "run_times": ["r²SCAN relaxation in our DFT code (273 atoms): 41 s on 16 vCPUs (AMD EPYC).", "search of the defect's forms with the learned potential PET-MAD, 2 runs (273 atoms): 240 to 338 s each on 16 vCPUs (AMD EPYC).", "r²SCAN single point with a search for lower states in our DFT code (273 atoms): 156 s on 16 vCPUs (AMD EPYC).", "r²SCAN rough single points on the proposed forms in our DFT code, 4 runs (273 atoms): 79 to 189 s each on 16 vCPUs (AMD EPYC 9755, Intel Xeon, Intel Xeon 6975P-C).", "r²SCAN relaxation in our DFT code, 9 runs (273 atoms): 12 to 18 s each on one H100.", "relaxations with a learned potential, and not DFT, 2 runs (273 atoms): 6 to 13 s each on one shared H100.", "r²SCAN single point with a search for lower states in our DFT code (273 atoms): 13 s on one H100.", "HSE06 relaxation in our DFT code (273 atoms): 400 s on 16 vCPUs (AMD EPYC).", "HSE06 single point with a search for lower states in our DFT code (273 atoms): 607 s on 32 vCPUs (AMD EPYC).", "HSE06 relaxation in our DFT code, 4 runs (273 to 546 atoms): 20 to 47 s each on one H100.", "HSE06 single point with a search for lower states in our DFT code (273 atoms): 44 s on one H100.", "HISS single point with a search for lower states in our DFT code (273 atoms): 53 s on one H100.", "HISS single point with a search for lower states in our DFT code (273 atoms): 625 s on 32 vCPUs (AMD EPYC).", "TASK single point with a search for lower states in our DFT code (273 atoms): 14 s on one H100.", "TASK single point with a search for lower states in our DFT code (273 atoms): 135 s on 16 vCPUs (AMD EPYC).", "HSE06 relaxation in our DFT code (546 atoms): 30 s on one H200."]}